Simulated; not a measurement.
{"formula": "NiPdUO6", "space_group": "P4_2nm", "property": "magnetic ground state among collinear orders", "method": {"name": "r²SCAN+U (U = 2.4 eV on Ni and 1 eV on uranium)", "program": "dft", "known_error": "On oxides and halides with a U in our tests, it told rightly whether a magnet has a net moment or is an antiferromagnet in 158 of 184, missed measured ordered moments by 0.3 μB on average, and gave an order to 10 of 11 that really have none."}, "notes": ["The moments are spins alone, and a site's is that within a sphere whose radius is about 0.4 of its atom's shortest bond.", "A label such as O1 counts that element's sites, in the structure's order.", "The values with spin–orbit coupling rest on a further run, with no atom moved and the spins started along c. All the others leave it out.", "In our tests on oxides of divalent Mn or Ni, the gap in r²SCAN with a U was mostly too narrow, by up to 1.8 eV."], "caution": "Some of these results are doubtful; see the notes after them.", "values": {"magnetic_order": "antiferromagnetic", "kind_of_order_is_decided_in_this_method": true, "net_moment_μB_per_formula_unit": 0.0, "site_moments_μB": {"Ni": [1.67, -1.67], "O1": [0.03, -0.03]}, "with_spin_orbit": {"sizes_of_spin_moments_μB": {"Ni": 1.67}}, "without_it_on_the_same_k_points": {"sizes_of_spin_moments_μB": {"Ni": 1.67}}, "list_of_orders": [{"order": "the ground state's order (spins opposed in half of the Ni–Ni pairs at 4.74 Å and half at 5.78 Å)", "energy_meV_per_magnetic_atom": -4.3}, {"order": "spins opposed in all of the Ni–Ni pairs at 4.74 Å and half at 5.78 Å", "energy_meV_per_magnetic_atom": -2.8}, {"order": "spins opposed in none of the Ni–Ni pairs at 4.74 Å and all at 5.78 Å", "energy_meV_per_magnetic_atom": -0.1}, {"order": "spins opposed in none of the Ni–Ni pairs at 4.74 Å and half at 5.78 Å", "energy_meV_per_magnetic_atom": 0.0}, {"order": "parallel spins", "energy_meV_per_magnetic_atom": 0}]}, "structure": {"cell": {"a": 4.744, "c": 9.408}, "sites": [["Ni", "2a", 0, 0, 0], ["Pd", "2a", 0, 0, 0.3345], ["U", "2a", 0, 0, 0.6688], ["O", "4c", 0.1871, 0.1871, 0.1709], ["O", "4c", 0.1947, 0.1947, 0.4985], ["O", "4c", 0.2016, 0.2016, 0.8351]], "relaxed_in": "r²SCAN+U (U = 2.4 eV on Ni and 1 eV on uranium)", "starting_structure": "a calculated one from the Alexandria database"}, "ground_state": {"method": "r²SCAN+U", "program": "dft", "energy_above_hull_meV_per_atom": 20}, "notes_on_the_results": {"notes": ["By their coarse meshes of k-points, the list's energies can be several meV off.", "Spins are opposed in half of the Ni–Ni pairs at 4.74 Å and in half at 5.78 Å. The spins form (100) layers 2.4 Å apart, two up and two down.", "This is the lowest state found from eight collinear starts. The list's distances and energies, per Ni, are from rougher runs with fewer k-points, on the structure relaxed from parallel spins. With the full k-points, and relaxed only where that promised a gain, this state lies 4.3 meV per Ni below parallel spins. Relaxing this order promised next to no gain, so its structure is the one to which the parallel start relaxed. The list leaves out the state without moments, which lies at +1949."]}}